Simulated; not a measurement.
{"formula": "RbCr2F12", "space_group": "P1", "property": "magnetic ground state among collinear orders", "method": {"name": "r²SCAN+U+rVV10 (U = 1 eV on Cr)", "program": "dft", "known_error": "On oxides and halides with a U in our tests, it told rightly whether a magnet has a net moment or is an antiferromagnet in 158 of 184, missed measured ordered moments by 0.3 μB on average, and gave an order to 10 of 11 that really have none. Its competing phases and elements may have used any of our builds. Put on one zero, their energies agreed within 0.13 meV per atom in nine of ten, but about one magnetic run in fifty ended in another state."}, "notes": ["The moments are spins alone, and a site's is that within a sphere whose radius is about 0.4 of its atom's shortest bond.", "A label such as Cr2 counts that element's sites, in the structure's order.", "The polarisation is averaged over about 0.1 eV.", "The crystal's structure is within 0.1 Å of space group P-1."], "caution": "Some of these results are doubtful; see the notes after them.", "structure": {"cell": {"a": 4.846, "b": 4.826, "c": 8.802, "alpha": 78.54, "beta": 93.55, "gamma": 82.82}, "sites": [["Rb", "1a", 0, 0, 0], ["Cr", "1a", 0.3864, 0.6856, 0.7154], ["Cr", "1a", 0.6101, 0.3168, 0.2831], ["F", "1a", 0.3416, 0.1713, 0.3735], ["F", "1a", 0.1806, 0.0171, 0.681], ["F", "1a", 0.2396, 0.6144, 0.5479], ["F", "1a", 0.469, 0.2444, 1.1055], ["F", "1a", 0.4083, 0.6544, 0.2371], ["F", "1a", 0.5272, 0.7626, 0.8922], ["F", "1a", 0.5885, 0.3506, 0.7655], ["F", "1a", 0.8158, -0.0168, 0.3176], ["F", "1a", 0.7598, 0.3882, 0.4497], ["F", "1a", 0.873, 0.4638, 0.1747], ["F", "1a", 0.6562, 0.8277, 0.6223], ["F", "1a", 1.1216, 0.5387, 0.8239]], "relaxed_in": "r²SCAN+U+rVV10 (U = 1 eV on Cr)", "starting_structure": "a guess, made by putting other elements into another crystal's structure, and relaxing or resizing it with learned potentials"}, "values": {"magnetic_order": "ferromagnetic", "kind_of_order_is_decided_in_this_method": false, "net_moment_μB_per_formula_unit": 1.0, "magnetisation_T": 0.058, "site_moments_μB": {"Cr2": 0.5, "Cr1": 0.51}, "spin_polarisation_at_fermi_level_percent": 100, "whole_band_gap_of_the_insulating_spin_eV": 2.69, "list_of_orders": [{"order": "parallel spins", "energy_meV_per_magnetic_atom": 0}, {"order": "spins opposed in none of the Cr1–Cr2 pairs at 4.65 Å, none of the Cr2–Cr2 pairs at 4.85 Å and all of the Cr1–Cr2 pairs at 4.96 Å", "energy_meV_per_magnetic_atom": 1.3}, {"order": "spins opposed in none of the Cr1–Cr2 pairs at 4.65 Å, all of the Cr2–Cr2 pairs at 4.85 Å and none of the Cr1–Cr2 pairs at 4.96 Å", "energy_meV_per_magnetic_atom": 2.3}, {"order": "spins opposed in all of the Cr1–Cr2 pairs at 4.65 Å, all of the Cr2–Cr2 pairs at 4.85 Å and none of the Cr1–Cr2 pairs at 4.96 Å", "energy_meV_per_magnetic_atom": 7.1}]}, "ground_state": {"method": "r²SCAN+U+rVV10", "program": "dft", "energy_above_hull_meV_per_atom": 12}, "notes_on_the_results": {"notes": ["By their coarse meshes of k-points, the list's energies can be several meV off.", "The crystal's relaxation moved far from the starting structure.", "The magnetic order is undecided, since the lowest states are too close to rank with confidence. One of them has opposed spins and no net moment, and the values are for another.", "This is the lowest state found from 28 collinear starts. The list's distances and energies, per Cr, are from rougher runs with fewer k-points, on the structure relaxed from parallel spins. The list leaves out further states, from +3.4 up.", "The electrons with a U may settle in several states, and this is the lowest that a search found in this cell.", "The ground state's Fermi level lies about 0.2 eV above a gap of about 1.5 eV, with 1 electron between them for every 15 atoms, and about 0.1 eV below a gap of about 0.4 eV, with 1 hole between them for every 15 atoms. It is a half-metal, with its gap in the minority spin.", "The crystal comes out as a metal with its U, which suits insulators: a U favours moments, and an order of charges or orbitals that would open a gap can be missed."]}}